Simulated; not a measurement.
{"formula": "Ba7I2Br12", "space_group": "P-6", "property": "relaxed structure and formation energy", "method": {"name": "r²SCAN+rVV10", "program": "dft"}, "notes": ["A learned potential took the relaxation's first steps, and DFT finished it. No distortion of lower symmetry was looked for, except any that an order of spins or orbitals brings, so the crystal may be unstable against one.", "The values with spin–orbit coupling rest on a further run, with no atom moved. All the others leave it out.", "The hull is built from a list of measured and predicted phases of these elements, in the same method. Most of those were relaxed by a learned potential and then loosely by DFT, which in a few left the potential's cell as it was.", "A label such as Ba1 counts that element's sites, in the structure's order.", "The formation energy is relative to bcc Ba, solid I₂ and solid Br₂.", "Our list of phases has no other structure of this formula, so none was compared.", "The gap of a halide in r²SCAN+rVV10 is typically 25 to 35% too narrow, by our tests.", "With spin–orbit coupling a gap in r²SCAN+rVV10 is usually too narrow, so it needn't be nearer the real one than the gap without."], "structure": {"cell": {"a": 13.144, "c": 4.948}, "sites": [["Ba", "1a", 0, 0, 0], ["Ba", "3j", 0.4145, 0.1223, 0], ["Ba", "3k", 0.125, 0.7111, 0.5], ["I", "1c", "1/3", "2/3", 0], ["I", "1f", "2/3", "1/3", 0.5], ["Br", "3j", 0.1174, 0.2778, 0], ["Br", "3j", 0.4341, 0.3741, 0], ["Br", "3k", 0.0504, 0.4379, 0.5], ["Br", "3k", 0.2214, 0.1263, 0.5]], "relaxed_in": "r²SCAN+rVV10", "before_relaxation": {"source": "a calculated one from the Alexandria database", "space_group": "P-6", "cell": {"a": 13.355, "c": 5.076}, "sites": [["Ba", "1a", 0, 0, 0], ["Ba", "3j", 0.416, 0.12, 0], ["Ba", "3k", 0.1214, 0.7122, 0.5], ["I", "1c", "1/3", "2/3", 0], ["I", "1f", "2/3", "1/3", 0.5], ["Br", "3j", 0.1169, 0.2779, 0], ["Br", "3j", 0.433, 0.3712, 0], ["Br", "3k", 0.0512, 0.4397, 0.5], ["Br", "3k", 0.2206, 0.1256, 0.5]]}}, "values": {"formation_energy_eV_per_atom": -2.482, "energy_above_hull_meV_per_atom": 22, "cohesive_energy_eV_per_atom": 4.21, "band_gap_eV": 4.37, "gap_is_direct": true, "least_direct_gap_eV": 4.37, "density_g_per_cm3": 4.88, "volume_Å3_per_atom": 35.25, "magnetic_order": "none", "formation_energy_with_spin_orbit_eV_per_atom": -2.477, "band_gap_with_spin_orbit_eV": 4.11, "least_direct_gap_with_spin_orbit_eV": 4.11, "dimensions_of_bonding": 3, "is_polar": false, "nearest_neighbours_Å": {"Ba–Br": 3.18, "Ba–I": 3.94}, "neighbours": {"Ba1": "9 Br (3 at 3.18 and 6 at 3.54 Å) [BaBr₉ tricapped trigonal prism]", "Ba2": "7 Br at 3.19 to 3.56 Å and 2 I at 3.95 Å", "Ba3": "7 Br at 3.21 to 3.42 Å and 2 I at 3.94 Å", "I1 and I2": "6 Ba at 3.94 to 3.95 Å", "Br1": "4 Ba (1 at 3.18, 2 at 3.22 and 1 at 3.25 Å)", "Br2 and Br3": "4 Ba at 3.19 to 3.32 Å", "Br4": "5 Ba (1 at 3.42, 2 at 3.54 and 2 at 3.56 Å)"}, "lowest_mixture_of_other_formulas": [{"formula": "BaBr2", "space_group": "Pnma", "share_of_atoms": 0.714, "formation_energy_eV_per_atom": -2.556, "structure_is_from": "the Materials Project"}, {"formula": "BaIBr", "space_group": "Pnma", "share_of_atoms": 0.286, "formation_energy_eV_per_atom": -2.372, "structure_is_from": "the Materials Project"}], "energy_above_that_mixture_meV_per_atom": 22}, "notes_on_the_results": {"notes": ["Through its 9 Br, Ba1 shares faces with 5 Ba, edges with 6 Ba, and corners with 6 Ba. Through its 2 I and 7 Br, Ba2 shares faces with 5 Ba, edges with 6 Ba, and corners with 6 Ba. Through its 2 I and 7 Br, Ba3 shares faces with 4 Ba, edges with 8 Ba, and corners with 4 Ba.", "The relaxed crystal is itself among the listed phases, one from Alexandria.", "No moments survive from a start with parallel spins.", "The band gap is direct, at Γ."], "on_the_method": {"known_error": "On compounds with a large volume per atom in our tests, it missed measured formation enthalpies by 0.06 eV per atom and volumes by 1.7% on average. Its competing phases and elements may have used any of our builds. Put on one zero, their energies agreed within 0.13 meV per atom in nine of ten, but about one magnetic run in fifty ended in another state."}}, "run_times": {"relaxation_and_ground_state": ["The learned potential PET-MAD, first guess at the structure, which DFT may not use (21 atoms): 7 s on 4 vCPUs (AMD EPYC).", "r²SCAN+rVV10 single point (21 atoms, 20 k-points, spin-polarised): 13 s on 16 vCPUs (Intel Xeon).", "r²SCAN+rVV10 single point (21 atoms, 16 k-points): 17 s on 4 vCPUs (Intel Xeon).", "r²SCAN+rVV10 relaxation, 2 runs (21 atoms): 9 s (20 k-points, 6 steps) and 17 s (72 k-points, 2 steps) on 16 vCPUs.", "r²SCAN+rVV10 single point with band energies (21 atoms, 20 k-points, bands at 40 k-points): 13 s on 16 vCPUs (AMD EPYC).", "r²SCAN+rVV10 single point with band energies (21 atoms, 20 k-points, bands at 3 k-points): 22 s on 4 vCPUs (Intel Xeon).", "r²SCAN+rVV10+SOC single point with band energies, 2 runs (21 atoms, 16 k-points): 54 s (bands at 7 k-points) and 54 s (with a search for the band edges over many further k-points) on 16 vCPUs (Intel Xeon).", "Together these used 46 vCPU-minutes."]}}